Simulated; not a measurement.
{"formula": "Sc2Ni3Zn2", "space_group": "R-3m", "property": "Bader charges", "method": {"name": "r²SCAN, with Bader's analysis of the density", "program": "our DFT code", "known_error": "In our tests on over 100 crystals, our DFT code's and VASP's mean charges of an element differed by 0.01 e in the median, and by about 0.3 e at most, in perchlorates, where our DFT code's match a calculation with all the electrons."}, "notes": ["Sites are numbered by element in the order of the structure's list, and are given only where an element's atoms differ by 0.05 e or more.", "A Bader charge is not an oxidation state: in a salt it's usually smaller, and in an alloy it also counts how the atoms share the space.", "Our own script averages the atoms' charges, and gives any maximum of the density on a bond between two like atoms of a non-metal or metalloid to those atoms.", "Electrons between the atoms, as in an electride, count as an atom's unless the density has a maximum there."], "structure": {"cell": {"a": 4.329, "c": 18.981}, "sites": [["Sc", "6c", 0, 0, 0.3922], ["Ni", "3a", 0, 0, 0], ["Ni", "6c", 0, 0, 0.256], ["Zn", "6c", 0, 0, 0.1315]], "relaxed_in": "r²SCAN", "starting_structure": "a calculated one from the Alexandria database"}, "values": {"mean_charges_e": {"Sc": 1.51, "Ni": -0.92, "Zn": -0.12}, "charges_of_unlike_sites_e": {"Ni1": -0.8, "Ni2": -0.99}, "mean_basin_volumes_Å3": {"Sc": 10.6, "Ni": 16.5, "Zn": 16.0}}, "ground_state": {"method": "r²SCAN", "program": "our DFT code", "energy_above_hull_meV_per_atom": 91, "magnetic_order": "none"}, "run_times": {"this_property": ["Our DFT code, r²SCAN single point with Bader charges (7 atoms, 864 k-points): 20 s on 4 vCPUs (AMD EPYC)."]}}